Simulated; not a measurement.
{"formula": "CaSnSe2", "space_group": "P4/nmm", "property": "electric field gradients and quadrupole couplings", "method": {"name": "r²SCAN+rVV10", "program": "dft", "known_error": "In our tests on 74 crystals, 83 quadrupole couplings of various elements lay typically 10% from the measured ones, and within 25% four times in five, though small ones can be far off."}, "notes": ["The gradients are for atoms at rest. Vzz is the tensor's principal value of largest size. A coupling is the size of eQVzz/h, for the isotope's tabulated quadrupole moment Q (Stone, IAEA, INDC(NDS)-0833, 2021). A site's number counts its element's sites in the structure's order.", "Spin–orbit coupling is left out, which can move the gradients at and beside Sn. In our tests it moved some heavy elements' by next to nothing, and Bi's in Bi₂Se₃ by over half."], "caution": "The crystal's structure or ground state is in some doubt; see the notes after the results.", "structure": {"origin_choice": 2, "cell": {"a": 4.209, "c": 11.978}, "sites": [["Ca", "2c", 0.25, 0.25, 0.1247], ["Sn", "2c", 0.25, 0.25, 0.6275], ["Se", "2c", 0.25, 0.25, 0.3702], ["Se", "2c", 0.25, 0.25, 0.8766]], "relaxed_in": "r²SCAN+rVV10", "starting_structure": "a calculated one from the Open Quantum Materials Database"}, "values": {"sites": {"Ca": {"Vzz_1e21_V_per_m2": -0.08, "asymmetry": 0.0, "Vzz_axis": "along c (towards a neighbouring Se)", "isotope": "43Ca", "quadrupole_coupling_size_MHz": 0.079, "highest_NQR_line_MHz": 0.017}, "Sn": {"Vzz_1e21_V_per_m2": 6.69, "asymmetry": 0.0}, "Se1": {"Vzz_1e21_V_per_m2": -10.4, "asymmetry": 0.0}, "Se2": {"Vzz_1e21_V_per_m2": 7.92, "asymmetry": 0.0}}}, "ground_state": {"method": "r²SCAN+rVV10", "program": "dft", "energy_above_hull_meV_per_atom": 40, "magnetic_order": "none"}, "notes_on_the_results": {"notes": ["The remaining notes are on the crystal's structure and ground state.", "The crystal's relaxation began in space group P2_1/m with 8 atoms in the primitive cell, and ended within 0.03 Å of the higher symmetry of space group P4/nmm.", "Another structure of this formula, one from Alexandria in space group P4/mmm, lies 16 meV per atom below the crystal.", "In r²SCAN+rVV10, a gap as narrow as this crystal's is often half the real one, or less."]}, "run_times": {"this_property": ["r²SCAN+rVV10 single point with electric field gradients (8 atoms, 196 k-points): 17 s on 4 vCPUs (AMD EPYC)."]}}